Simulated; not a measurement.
{"formula": "Ti4FeCo5", "space_group": "P4/mmm", "property": "magnetocrystalline anisotropy and orbital moments", "method": {"name": "r²SCAN with spin–orbit coupling, in the projected form, by second variation, summed by tetrahedra", "program": "dft", "known_error": "On 20 ferromagnetic metals in our tests, given their measured structures and orders, it had the measured easy direction for 16 and the anisotropy constant within a factor of two for 10, but another order can reverse its sign. r²SCAN has no unique form for spins that can tilt. On 60 random magnets with small cells, in the DFT code but with smearing, older PAW data and coarser k-meshes, the spin–orbit part in its multicollinear form, which we trust less, differed from the projected form's by a median of 21%, and had the other sign for 6. In the projected form, second variation came within 10% of self-consistent runs for 56 of the 58 of those that had both."}, "notes": ["The anisotropy is for 0 K, and includes the dipolar energy. We haven't tested the orbital moments against measurements.", "An element's sites are numbered as they come in the structure.", "The remaining notes are on the crystal's structure and ground state.", "r²SCAN puts the magnetic metals Cr, Fe and Co too low in energy beside many of their compounds, so one that has been made can seem unstable, most of all where that element is among its competing phases.", "r²SCAN can give a metal moments that are too large, or that the real one lacks, and can choose the wrong order."], "structure": {"cell": {"a": 2.963, "c": 14.765}, "sites": [["Ti", "2g", 0, 0, 0.1945], ["Ti", "2g", 0, 0, 0.3981], ["Fe", "1a", 0, 0, 0], ["Co", "1d", 0.5, 0.5, 0.5], ["Co", "2h", 0.5, 0.5, 0.0922], ["Co", "2h", 0.5, 0.5, 0.2958]], "relaxed_in": "r²SCAN", "starting_structure": "a calculated one from the Alexandria database"}, "values": {"anisotropy_constant_MJ_per_m3": -0.43, "anisotropy_energy_meV_per_magnetic_atom": -0.057, "easy_plane_at_right_angles_to": "c", "direction_is_clear_of_the_k_point_error": true, "field_that_turns_it_out_of_the_plane_T": 1.4, "spin_magnetisation_T": 0.75, "orbital_moments_μB": {"spins along c": {"Ti1": -0.012, "Ti2": -0.012, "Fe": 0.05, "Co1": 0.042, "Co2": 0.055, "Co3": 0.042}, "spins along a": {"Ti1": -0.014, "Ti2": -0.012, "Fe": 0.052, "Co1": 0.042, "Co2": 0.056, "Co3": 0.043}}}, "ground_state": {"method": "r²SCAN", "program": "dft", "energy_above_hull_meV_per_atom": 8, "magnetic_order": "ferromagnetic"}, "notes_on_the_results": {"notes": ["Spin–orbit coupling is added to the collinear state by second variation. In r²SCAN the spin moments within atomic spheres are Ti1 −0.31, Ti2 −0.27, Fe 3.16, Co1 1.38, Co2 1.67, Co3 1.42 μB. The magnetic atoms are taken to be those of Fe, Co1, Co2 and Co3.", "The spins lie in the plane at right angles to c. Along c they cost 0.057 meV per magnetic atom more, so K = −0.43 MJ/m³.", "In meV per magnetic atom, the energy along a less that along c is made of −0.0281 from spin–orbit coupling in second variation with smearing, −0.0005 from removing the smearing and −0.0289 from the dipolar fields between the atoms (without a sample's shape). Half the change in each element's spin–orbit energy is Ti +0.0019, Fe −0.0053, Co −0.0243. That splits what two elements cause together equally between them, and would add up to the first part if second order were exact.", "Orbital moments are means over a site's atoms, projected on orthogonalised (Löwdin) atomic orbitals, in second variation, and positive where parallel to the atom's spin.", "As a magnet it has no easy axis, and so no magnetic hardness.", "The dipolar part is summed over the spin density of the run without spin–orbit coupling. It leaves out each atom's field on itself, taking an atom to be all the points that lie nearest to it. With touching spheres as the atoms, it would be −0.0288 meV per magnetic atom, in place of −0.0289.", "In its projected form, r²SCAN sees the spin density only along the direction that is being tested, so a tilt of the spins away from that direction has no exchange field.", "The finest k-mesh has 4,056 points. The directions' energies are summed on it by tetrahedra, which have no smearing but converge more slowly with the k-mesh. The density, the spin and orbital moments and the elements' shares have a Gaussian smearing of 0.1 eV. The PAW data and the cutoff, of 561 eV, are the defaults of the DFT code."]}, "run_times": {"this_property": ["r²SCAN single point (10 atoms, 507 k-points, spin-polarised): 54 s on 4 vCPUs (Intel Xeon).", "NumPy and SciPy, dipolar sum over the spin density: 9 s on 4 vCPUs (Intel Xeon).", "r²SCAN single point with force-theorem magnetic anisotropy, continued from the converged state (10 atoms, 507 k-points, 4,056-point k-mesh for the non-self-consistent bands, spin-polarised): 10 min on 4 vCPUs (Intel Xeon).", "Together these used 45 vCPU-minutes."]}}